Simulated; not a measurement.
{"formula": "HgCd4O5", "space_group": "C2/m", "property": "surface energy and work function", "of": {"face": "(1 0 1)", "termination": "HgCd4O5, with HgCd4O5 at 2.36 Å beneath it as cut"}, "method": {"name": "r²SCAN on a slab", "program": "dft", "known_error": "In our r²SCAN tests, work functions were 0.2 eV too low on average and up to 0.7 (37 faces of 16 crystals), and five elements' mean surface energies within 21% of measurement; compounds' are untested."}, "notes": ["The surface stress is rough: in our test on one face of a metal, it went from 0.8 to 1.9 N/m with the mesh and the thickness.", "The cut breaks 14.2 Cd–O (2.34 to 2.37 Å) and 3.6 Hg–O (2.40 Å) bonds per nm², for the two new faces together.", "The slab is bare and stoichiometric. A learned potential (PET-OMat) chose its cut and starting positions, from which r²SCAN relaxed it. A reconstruction may have been missed, and no other thickness was tried.", "The values leave out spin–orbit coupling."], "caution": "The crystal's structure or ground state is in some doubt; see the notes after the results.", "values": {"surface_energy_J_per_m2": 0.72, "work_function_eV": 4.91, "tensile_surface_stress_averaged_over_directions_N_per_m": 3.1, "outer_atoms_move_out_from_slab_middle_A": {"O": 0.0, "Cd": -0.04, "Hg": 0.09}}, "structure": {"cell": {"a": 11.124, "b": 3.349, "c": 8.218, "beta": 119.73}, "sites": [["Hg", "2a", 0, 0, 0], ["Cd", "4i", 0.2022, 0, 0.7983], ["Cd", "4i", 0.4023, 0, 0.6011], ["O", "2c", 0, 0, 0.5], ["O", "4i", 0.2018, 0, 0.3059], ["O", "4i", 0.3947, 0, 0.1059]], "relaxed_in": "r²SCAN", "starting_structure": "a calculated one from the Alexandria database", "slab": {"atoms": 50, "thickness_A": 11.8, "surface_cell": {"a": 3.35, "b": 16.79, "gamma": 90.0}}}, "ground_state": {"method": "r²SCAN", "program": "dft", "energy_above_hull_meV_per_atom": 47, "magnetic_order": "none"}, "notes_on_the_results": {"notes": ["The remaining notes are on the crystal's structure and ground state.", "The ground state's bands, in r²SCAN, touch or overlap only slightly, and that functional can close a real gap.", "Spin–orbit coupling takes the ground state's density of states at the Fermi level from 0.05 to 0.03 per eV per atom."]}, "run_times": {"this_property": ["The learned potential PET-OMat, first guess at the structure, which DFT may not use (10 atoms): 13 s on 4 vCPUs (Intel Xeon).", "The learned potential PET-OMat, screening and relaxations of candidate slabs, 3 runs (at most 112 atoms): from 39 s (1 face) to 4.7 min (18 faces) on 16 vCPUs (Intel Xeon), summing to 6.4 min.", "r²SCAN relaxation in a fixed cell, 3 runs (cell with vacuum): from 65 s (50 atoms, 33 k-points, 4 steps) to 99 s (100 atoms, 15 k-points, 5 steps) on 16 vCPUs, summing to 4.2 min.", "r²SCAN single point, 6 runs: from 32 s (10 atoms, 1,638 k-points) to 4.6 min (100 atoms, 32 k-points, cell with vacuum) on 16 vCPUs, summing to 9.7 min.", "r²SCAN single point with band energies (100 atoms, 32 k-points, bands at 17 k-points, cell with vacuum): 4.0 min on 16 vCPUs (Intel Xeon).", "Together these used 6.5 vCPU-hours.", "These runs were for 3 cuts of its faces together."]}}